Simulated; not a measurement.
{"series": "Permittivity and gap: perovskite SrTiO₃ with 1 Ga for Ti and 1 M for Ti in 8 formula units, in the lowest arrangement found, stress-free", "what_changes": "M", "about": "These values are gathered from the members' own records, and the series may have further members that aren't given here. A pair of members is compared in the methods that have both. The methods disagree on it if two put it in opposite orders, each by more than any stated margin, and it's otherwise too close to tell if one is within that margin. Signs are counted likewise. A percentage is null where the mean size is within the margin. Agreement between methods doesn't show that they're right.", "quantities": [{"quantity": "1000 over the mean static permittivity", "methods_and_checks": ["DFT in VASP at 0 K, in small ordered cells, from structures that the learned potential PET-MAD proposed. Each functional has its own relaxations. A ferroelectric cell's permittivity is that of one frozen domain. So a dopant or strain that makes it more polar can lower it here, and yet raise it at room temperature, by bringing the Curie point nearer. No such permittivity has a check against measurements. Of the checks against measurements that bear on such cells, r²SCAN+rVV10 passed 2 and missed 3, as the members' records say. It missed the check of changes with doping and alloying. A doped cell is one arrangement in one shape of cell, either of which can decide the sign of a change. Undoped SrTiO₃ is slightly ferroelectric here in r²SCAN+rVV10 and PBEsol, but not in the LDA, so a change that undoes this can raise its permittivity. The real crystal isn't polar even when cold, because of its ions' quantum motion, which is left out here."], "members": [{"member": "Nb", "note": "As the cell repeats, its added Nb and Ga atoms form endless rows of sites under 4 Å apart. By formal charges, its ions' shifts give a polarisation in µC/cm² of 5.9 in r²SCAN+rVV10, 7.8 in PBEsol and 4 in the LDA. Its own record lists a doubt.", "r²SCAN+rVV10": 2.4, "PBEsol": 5.1, "LDA": 5.1}, {"member": "Ta", "note": "By formal charges, its ions' shifts give a polarisation in µC/cm² of 5.9 in r²SCAN+rVV10, 9 in PBEsol and 0 in the LDA. Its own record lists a doubt.", "r²SCAN+rVV10": 3.9, "PBEsol": 6.4, "LDA": 1.8}], "agreement": {"margin": 0.3, "all methods": {"on_each_member's_sign": {"agree": 2, "disagree": 0}, "on_each_pair's_order": {"agree": 0, "disagree": 1}}, "PBEsol against r²SCAN+rVV10": {"on_each_member's_sign": {"agree": 2, "disagree": 0}, "on_each_pair's_order": {"agree": 1, "disagree": 0}, "mean_difference": 2.6, "mean_absolute_difference_as_percent_of_the_mean_size": 82.5, "mean_absolute_difference_in_changes_between_members_as_percent_of_their_mean_size": 13.3}, "LDA against r²SCAN+rVV10": {"on_each_member's_sign": {"agree": 2, "disagree": 0}, "on_each_pair's_order": {"agree": 0, "disagree": 1}, "mean_difference": 0.3, "mean_absolute_difference_as_percent_of_the_mean_size": 76.2, "mean_absolute_difference_in_changes_between_members_as_percent_of_their_mean_size": 320.0}}}, {"quantity": "the permittivity between fields of ±1 MV/cm along the most polarisable axis", "methods_and_checks": ["DFT in VASP at 0 K, in small ordered cells, from structures that the learned potential PET-MAD proposed. Each functional has its own relaxations. Of the checks against measurements that bear on such cells, r²SCAN+rVV10 passed none and missed 1, as the members' records say. A doped cell is one arrangement in one shape of cell, either of which can decide the sign of a change."], "members": [{"member": "Nb", "note": "As the cell repeats, its added Nb and Ga atoms form endless rows of sites under 4 Å apart. The field switches it in r²SCAN+rVV10 and PBEsol. Its own record lists a doubt.", "r²SCAN+rVV10": 173.0, "PBEsol": 196.0, "LDA": 148.0}, {"member": "Ta", "note": "The field switches it in r²SCAN+rVV10 and PBEsol. Its own record lists a doubt.", "r²SCAN+rVV10": 166.0, "PBEsol": 182.0, "LDA": 150.0}], "agreement": {"margin": 4.5, "all methods": {"on_each_member's_sign": {"agree": 2, "disagree": 0}, "on_each_pair's_order": {"agree": 0, "disagree": 0, "too_close_to_tell": 1}}, "PBEsol against r²SCAN+rVV10": {"on_each_member's_sign": {"agree": 2, "disagree": 0}, "on_each_pair's_order": {"agree": 1, "disagree": 0}, "mean_difference": 19.5, "mean_absolute_difference_as_percent_of_the_mean_size": 11.5, "mean_absolute_difference_in_changes_between_members_as_percent_of_their_mean_size": 100.0}, "LDA against r²SCAN+rVV10": {"on_each_member's_sign": {"agree": 2, "disagree": 0}, "on_each_pair's_order": {"agree": 0, "disagree": 0, "too_close_to_tell": 1}, "mean_difference": -20.5, "mean_absolute_difference_as_percent_of_the_mean_size": 12.1, "mean_absolute_difference_in_changes_between_members_as_percent_of_their_mean_size": 128.6}}}, {"quantity": "the gap, in eV", "methods_and_checks": ["DFT in VASP at 0 K, in small ordered cells, from structures that the learned potential PET-MAD proposed. Each functional has its own relaxations, but for the hybrids and any G₀W₀, which are on the r²SCAN+rVV10 structures. Of the checks against measurements that bear on such cells, HSE06 passed 1 and missed none, as the members' records say. A doped cell is one arrangement in one shape of cell, either of which can decide the sign of a change."], "members": [{"member": "Nb", "note": "As the cell repeats, its added Nb and Ga atoms form endless rows of sites under 4 Å apart. Its own record lists a doubt.", "r²SCAN+rVV10": 2.39, "PBEsol": 2.07, "LDA": 2.0, "HSE06": 3.49, "dielectric-dependent hybrid": 3.53}, {"member": "Ta", "note": "Its own record lists a doubt.", "r²SCAN+rVV10": 2.38, "PBEsol": 2.07, "LDA": 1.97, "HSE06": 3.49, "dielectric-dependent hybrid": 3.54}], "agreement": {"margin": 0.02, "all methods": {"on_each_member's_sign": {"agree": 2, "disagree": 0}, "on_each_pair's_order": {"agree": 0, "disagree": 0, "too_close_to_tell": 1}}, "PBEsol against r²SCAN+rVV10": {"on_each_member's_sign": {"agree": 2, "disagree": 0}, "on_each_pair's_order": {"agree": 0, "disagree": 0, "too_close_to_tell": 1}, "mean_difference": -0.315, "mean_absolute_difference_as_percent_of_the_mean_size": 13.2, "mean_absolute_difference_in_changes_between_members_as_percent_of_their_mean_size": null}, "LDA against r²SCAN+rVV10": {"on_each_member's_sign": {"agree": 2, "disagree": 0}, "on_each_pair's_order": {"agree": 0, "disagree": 0, "too_close_to_tell": 1}, "mean_difference": -0.4, "mean_absolute_difference_as_percent_of_the_mean_size": 16.8, "mean_absolute_difference_in_changes_between_members_as_percent_of_their_mean_size": null}, "HSE06 against r²SCAN+rVV10": {"on_each_member's_sign": {"agree": 2, "disagree": 0}, "on_each_pair's_order": {"agree": 0, "disagree": 0, "too_close_to_tell": 1}, "mean_difference": 1.11, "mean_absolute_difference_as_percent_of_the_mean_size": 46.3, "mean_absolute_difference_in_changes_between_members_as_percent_of_their_mean_size": null}, "dielectric-dependent hybrid against r²SCAN+rVV10": {"on_each_member's_sign": {"agree": 2, "disagree": 0}, "on_each_pair's_order": {"agree": 0, "disagree": 0, "too_close_to_tell": 1}, "mean_difference": 1.15, "mean_absolute_difference_as_percent_of_the_mean_size": 48.2, "mean_absolute_difference_in_changes_between_members_as_percent_of_their_mean_size": null}}}]}